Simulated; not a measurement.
{"reaction": "LaCp2(SMe) → LaCp2 + SMe", "what": "Loss of SMe from bis(cyclopentadienyl)(methanethiolato)lanthanum as a radical, in the gas", "ligands": {"Cp": "cyclopentadienyl", "SMe": "methanethiolato"}, "about": "Each species is calculated as one uncharged molecule in vacuum, in its lowest form found, whatever its form in a real solid, liquid or vapour. Molecules are chosen to fill series, and some have never been made.", "series": ["Loss of SMe from MCp2(SMe) as a radical, in the gas", "Loss of X from LaCp2X as a radical, in the gas", "Loss of SMe from La(SMe)Z2 as a radical, in the gas"], "method": {"program": "Our DFT code, in Gaussian basis sets, with all electrons and scalar relativity (X2C).", "structures": "Shapes, conformers and spins were searched with the learned potential OrbMol-v2. The lowest few of each spin were then relaxed in PBE0-D3(BJ), which also gave the harmonic vibrations. That used x2c-TZVPPall on C and H, and the energies' basis on other atoms.", "energies": "Single points on those structures, each with a search for lower electronic states, in x2c-TZVPPall (quadruple zeta from K on) with added diffuse functions, and with no counterpoise correction. Open shells are unrestricted, and so is a singlet where that lowers it. Each species has the spin that is lowest in ωB97M-V, which is the main method. ωB97M(2) is a double hybrid. Its second-order term can fail badly for a partly filled d shell, above all in the first row.", "CCSD(T)": "On restricted Hartree–Fock orbitals, in x2c-TZVPPall, plus MP2's change on going to x2c-QZVPPall with added diffuse functions. Hf to Hg instead have cc-pwCVTZ-PP and cc-pwCVQZ-PP, with core potentials. The valence is correlated, with any shells just under it, and the rest is frozen. It isn't extrapolated to a complete basis.", "ωB97M-V in PySCF": "A repeat in a second code, PySCF, on the same structures, in def2-TZVPPD, which has core potentials beyond Kr and otherwise no relativity.", "thermal_terms": "An ideal gas at 1 bar, of rigid rotors with PBE0-D3(BJ)'s unscaled harmonic vibrations. The entropy of modes under about 100 cm⁻¹ is damped by Grimme's formula. Only one conformer counts, so entropies and free energies of floppy molecules are rough. All the methods share these terms, and the spin–orbit shift.", "charges_and_bond_orders": "Intrinsic charges and spin populations come from our DFT code's own form of intrinsic atomic orbitals, and bond orders are Wiberg–Mayer indices in similar orbitals.", "spin_orbit_coupling": "Its shift is that of self-consistent two-component PBE0, in a triple-zeta basis with spin–orbit core potentials on heavy atoms. A light degenerate radical has its first-order lowering instead, and a free F, Cl or Br atom has its hydride's shift plus that lowering (an atom's from our DFT code's built-in PBE atom)."}, "check_against_measurements": "This reaction counts as unchecked, as the check had too few cases like it. On 30 measured transition metals' bond enthalpies (nearly all to F, Cl or methyl, and none of them to Zr or Hf), ωB97M-V is off by a mean of 18 kJ/mol (4.8%), and passes the marks that were set beforehand.", "check_of_the_search": "Of 139 random reactions that were searched again, with 2.5 times the effort and other random starts, 0 of 263 species and 2 of 32 saddles came out over 4 kJ/mol lower. The largest fall in a barrier was 41 kJ/mol (13%). The reaction enthalpies moved by a mean of 0.1 kJ/mol (0.04%). That leaves out 1 whose repeat hadn't ended.", "doubts": ["Some of these results are doubtful; see the notes after them."], "products_less_reactants": {"enthalpy_at_298_K_kJ_per_mol": {"ωB97M-V": 372.7, "PBE0-D3(BJ)": 353.0, "r²SCAN-D4": 351.1, "ωB97M(2)": 363.8, "CCSD(T)": 369.5, "ωB97M-V in PySCF": 361.0}, "its_parts_kJ_per_mol": {"ωB97M-V electronic energy": 383.0, "spin–orbit shift": -2.3, "PBE0-D3(BJ) zero-point energy": -8.1, "heating to 298 K": 0.1}, "ωB97M-V_Gibbs_energy_at_1_bar_kJ_per_mol": {"298 K": 323, "500 K": 286, "700 K": 249}, "D3(BJ)_dispersion's_part_of_PBE0's_value_kJ_per_mol": 17.1}, "the_broken_bond_in_PBE0-D3(BJ)": {"ligand": "SMe", "distances_Å": {"La–S": 2.72}, "bond_order": 0.86, "relaxed_force_constant_N_per_m": 123, "ligand's_intrinsic_charge_e": -0.35, "ligand's_Bader_charge_e": -0.67, "electronic_energy_to_part_the_unrelaxed_fragments_kJ_per_mol": 372, "their_relaxation_afterwards_kJ_per_mol": {"the rest": -3, "the ligand": -6}}, "ceilings_on_the_rate": {"method": "A rough ceiling, as no path was searched: the equilibrium constant, times the rate at which the two products would rejoin if every collision of hard spheres 5 Å across did so, and at most kT/h. A barrier to rejoining, a change of spin or the need to line up makes the real rate lower, perhaps by powers of ten. It's the forward rate alone, in the high-pressure limit, so a small molecule at a reactor's pressure can be far slower, and a surface far faster. The rates aren't checked against measurements, and an error of 10 kJ/mol changes one 8-fold at 300 °C. The methods share their entropies, whose error can be tenfold too, and isn't in the spread.", "200 °C": {"log10_of_the_rate_per_s": {"ωB97M-V": -22.3, "PBE0-D3(BJ)": -20.2, "r²SCAN-D4": -19.9, "ωB97M(2)": -21.3, "CCSD(T)": -22.0}, "spread_across_methods_in_powers_of_ten": 2.4, "in_ωB97M-V": {"set_by": "the products' parting", "ΔH_kJ_per_mol": 371, "log10_of_the_prefactor_of_exp(−ΔH/RT)_per_s": 18.7}}, "300 °C": {"log10_of_the_rate_per_s": {"ωB97M-V": -15.1, "PBE0-D3(BJ)": -13.3, "r²SCAN-D4": -13.1, "ωB97M(2)": -14.3, "CCSD(T)": -14.8}, "spread_across_methods_in_powers_of_ten": 2.0, "in_ωB97M-V": {"set_by": "the products' parting", "ΔH_kJ_per_mol": 370, "log10_of_the_prefactor_of_exp(−ΔH/RT)_per_s": 18.7}}, "400 °C": {"log10_of_the_rate_per_s": {"ωB97M-V": -10.0, "PBE0-D3(BJ)": -8.5, "r²SCAN-D4": -8.3, "ωB97M(2)": -9.3, "CCSD(T)": -9.8}, "spread_across_methods_in_powers_of_ten": 1.7, "in_ωB97M-V": {"set_by": "the products' parting", "ΔH_kJ_per_mol": 369, "log10_of_the_prefactor_of_exp(−ΔH/RT)_per_s": 18.6}}}, "species": [{"species": "LaCp2(SMe)", "name": "bis(cyclopentadienyl)(methanethiolato)lanthanum", "formula": "C11H13LaS", "spin": "singlet", "starts_relaxed": {"by the learned potential": 32, "by DFT, until clearly higher": 3}, "in_PBE0-D3(BJ)": {"bonds_to_the_centre": [{"ligand": "Cp", "count": 2, "binds": "by 5 of its 5 possible donor atoms", "distances_Å": {"La–C": [2.788, 2.791, 2.797, 2.8, 2.801]}, "sum_of_those_bonds'_orders": 1.09, "ligand's_intrinsic_charge_e": -0.36}, {"ligand": "SMe", "count": 1, "distances_Å": {"La–S": 2.72}, "bond_order": 0.86, "relaxed_force_constant_N_per_m": 123, "ligand's_intrinsic_charge_e": -0.35}], "angles_degrees": {"Cp–La–Cp": [127], "Cp–La–S": [115, 116]}, "centre's_charge_e": {"intrinsic": 1.08, "Bader": 1.88}, "dipole_moment_D": 2.14, "highest_filled_level_eV": -5.97, "orbital_gap_eV": 4.48, "zero_point_energy_kJ_per_mol": 538.1, "entropy_at_298_K_J_per_mol_K": 517, "strongest_harmonic_infrared_bands_[cm⁻¹,km/mol]": [[293, 56], [788, 345], [794, 91], [1039, 66], [2810, 140]], "atoms_Å": "La 0.000 0.000 0.000; C 1.972 1.887 0.626; C 1.315 1.633 1.842; C 0.009 2.165 1.757; C -0.137 2.755 0.487; C 1.071 2.575 -0.216; H 2.984 1.600 0.381; H 1.743 1.131 2.698; H -0.735 2.153 2.541; H -1.018 3.260 0.119; H 1.285 2.938 -1.212; C -2.776 0.283 0.191; C -2.503 -1.012 0.679; C -2.089 -1.812 -0.407; C -2.091 -1.008 -1.560; C -2.515 0.289 -1.191; H -3.129 1.121 0.775; H -2.631 -1.345 1.700; H -1.806 -2.853 -0.362; H -1.832 -1.334 -2.558; H -2.647 1.130 -1.859; C 1.133 -2.176 1.730; S 1.781 -2.055 0.046; H 1.926 -2.040 2.465; H 0.360 -1.416 2.000; H 0.647 -3.137 1.895"}}, {"species": "LaCp2", "name": "bis(cyclopentadienyl)lanthanum", "formula": "C10H10La", "spin": "doublet", "⟨S²⟩_in_ωB97M-V": 0.751, "starts_relaxed": {"by the learned potential": 32, "by DFT, until clearly higher": 2}, "in_PBE0-D3(BJ)": {"bonds_to_the_centre": [{"ligand": "Cp", "count": 1, "binds": "by 5 of its 5 possible donor atoms", "distances_Å": {"La–C": [2.745, 2.759, 2.76, 2.773, 2.783]}, "sum_of_those_bonds'_orders": 1.26, "ligand's_intrinsic_charge_e": -0.35}, {"ligand": "Cp", "count": 1, "binds": "by 5 of its 5 possible donor atoms", "distances_Å": {"La–C": [2.728, 2.752, 2.758, 2.793, 2.802]}, "sum_of_those_bonds'_orders": 1.25, "ligand's_intrinsic_charge_e": -0.35}], "angles_degrees": {"Cp–La–Cp": [129]}, "centre's_charge_e": {"intrinsic": 0.71, "Bader": 1.33}, "centre's_intrinsic_spin_population": 0.95, "dipole_moment_D": 2.79, "highest_filled_level_eV": -3.16, "orbital_gap_eV": 1.9, "zero_point_energy_kJ_per_mol": 436.6, "entropy_at_298_K_J_per_mol_K": 441, "strongest_harmonic_infrared_bands_[cm⁻¹,km/mol]": [[261, 32], [764, 126], [778, 149], [796, 33], [1033, 91]], "atoms_Å": "La 0.000 0.000 0.000; C 1.328 -2.401 0.289; C 1.629 -1.962 -1.016; C 0.455 -2.049 -1.793; C -0.576 -2.543 -0.972; C -0.040 -2.754 0.316; H 2.026 -2.481 1.109; H 2.596 -1.629 -1.365; H 0.362 -1.790 -2.837; H -1.592 -2.738 -1.283; H -0.574 -3.156 1.167; C 0.038 2.046 -1.839; C -0.129 2.722 -0.611; C 1.061 2.590 0.130; C 1.968 1.827 -0.629; C 1.338 1.495 -1.848; H -0.683 1.994 -2.641; H -1.011 3.268 -0.305; H 1.253 3.006 1.110; H 2.974 1.563 -0.339; H 1.782 0.935 -2.658"}}, {"species": "SMe", "name": "methanethiyl radical", "formula": "CH3S", "smiles": "C[S]", "spin": "doublet", "⟨S²⟩_in_ωB97M-V": 0.753}], "notes_on_the_results": {"doubts": ["CCSD(T) is unsure for LaCp2, whose T1 diagnostic is 0.070."]}, "run_times": ["search over shapes, conformers and spins, with the learned potential OrbMol-v2, 3 runs (5 to 26 atoms): 11 to 178 s each on 4 vCPUs (AMD EPYC, Intel Xeon).", "PBE0-D3(BJ) relaxations and vibrations, in our DFT code, 2 runs (21 to 26 atoms): 525 to 1,156 s each on 16 vCPUs (AMD EPYC).", "single points in four functionals, with PBE0's charges and bond orders, in our DFT code, 2 runs (21 to 26 atoms): 288 to 377 s each on 16 vCPUs (AMD EPYC).", "PBE0-D3(BJ) relaxations and vibrations, in our DFT code (5 atoms): 32 s on 4 vCPUs (AMD EPYC).", "single points in four functionals, with PBE0's charges and bond orders, in our DFT code (5 atoms): 24 s on 4 vCPUs (AMD EPYC).", "PBE0 single points without and with spin–orbit coupling, in our DFT code, 2 runs (21 to 26 atoms): 64 to 123 s each on 8 vCPUs (AMD EPYC).", "CCSD(T) in a triple-zeta basis, and MP2 in a quadruple-zeta one, in our DFT code (26 atoms): 75 s on one H200.", "CCSD(T) in a triple-zeta basis, and MP2 in a quadruple-zeta one, in our DFT code (21 atoms): 235 s on one H100.", "PBE0 single points without and with spin–orbit coupling, in our DFT code (5 atoms): 11 s on 4 vCPUs (AMD EPYC).", "CCSD(T) in a triple-zeta basis, and MP2 in a quadruple-zeta one, in our DFT code (5 atoms): 15 s on 4 vCPUs (AMD EPYC).", "PBE0-D3(BJ) single points of the two unrelaxed fragments, in our DFT code (21 atoms): 77 s on 8 vCPUs (AMD EPYC)."]}